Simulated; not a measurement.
{"formula": "C2H8CuMoN2O4", "space_group": "P2_1/c", "property": "effective masses", "method": {"name": "r²SCAN+rVV10 without spin–orbit coupling or phonons, as the bare bands' conductivity masses, averaged over each edge's carriers at 300 K", "program": "The DFT code and BoltzTraP2 26.3.1"}, "notes": ["The layers lie in the bc plane.", "A carrier's mass is the harmonic mean over directions.", "The distance to the next band is the least at one k-point, among the states within 0.1 eV of the edge.", "A density-of-states mass is that of one band with both spins which would hold as many carriers.", "The moments are held in their order, which a real crystal may have lost at 300 K. Another order, even of nearly the same energy, can halve or double a heavy mass.", "Values are capped at 50 mₑ. A heavier mass is only rough, and the interpolation's noise can make it far too light.", "Coordinates of k are in the reciprocal axes of the conventional cell.", "The remaining notes are on the crystal's structure and ground state.", "r²SCAN binds monovalent Cu in oxides too weakly against divalent Cu and the metal, by about 0.1 eV for each Cu atom in our test against measurement. So it makes Cu₂O unstable against CuO and Cu, though the real one is stable.", "Without a U, the gap in r²SCAN+rVV10 of a compound with moments on an open d shell can be several times too narrow.", "r²SCAN+rVV10 can choose the wrong magnetic order, or give one to a crystal that really has none."], "caution": "Some of these results are doubtful; see the notes after them.", "values": {"electron_mass_mₑ": 18, "electron_masses_by_direction_mₑ": {"along b": 10, "at 4° from a": 16, "at 4° from the normal to the ab plane": "over 50"}, "electron_mass_within_layers_mₑ": 19, "electron_density_of_states_mass_mₑ": 10, "effective_density_of_conduction_states_at_300_K_per_cm3": 8.2e+20, "conduction_bottom_at": "zone-boundary point k = (0.5, 0, 0)", "distance_to_the_next_conduction_band_of_its_spin_eV": 0.0, "distance_to_the_conduction_bottom_of_the_other_spin_eV": 1.51, "hole_mass_mₑ": 38, "hole_masses_by_direction_mₑ": {"along b": 24, "at 6° from a": 35, "at 6° from the normal to the ab plane": "over 50"}, "hole_mass_within_layers_mₑ": 38, "hole_density_of_states_mass_mₑ": 17, "effective_density_of_valence_states_at_300_K_per_cm3": 1.8e+21, "valence_top_at": "zone-boundary point k = (0.5, 0, 0)", "distance_to_the_next_valence_band_of_its_spin_eV": 0.0, "distance_to_the_valence_top_of_the_other_spin_eV": 0.09}, "structure": {"cell": {"a": 9.72, "b": 9.336, "c": 7.617, "beta": 109.07}, "sites": [["N", "4e", 0.1605, 0.1812, 0.1925], ["N", "4e", 0.3369, 0.5525, 0.7464], ["H", "4e", 0.0874, 0.2226, 0.0743], ["H", "4e", 0.1394, 0.2301, 0.3004], ["H", "4e", 0.3171, 0.1899, 0.0591], ["H", "4e", 0.3538, 0.1915, 0.7499], ["H", "4e", 0.3568, 0.5778, 0.6256], ["H", "4e", 0.3737, 0.6357, 0.8362], ["H", "4e", 0.3981, 0.0956, 0.4616], ["H", "4e", 0.5168, 0.0931, 0.3246], ["Cu", "4e", 0.1231, 0.5302, 0.6964], ["Mo", "4e", 0.1758, 0.6006, 0.2234], ["C", "4e", 0.3126, 0.2018, 0.1999], ["C", "4e", 0.4039, 0.0857, 0.3215], ["O", "4e", 0.0841, 0.0045, 0.8487], ["O", "4e", 0.0825, 0.7331, 0.6507], ["O", "4e", 0.1849, 0.5075, 0.0281], ["O", "4e", 0.351, 0.6367, 0.3746]], "relaxed_in": "r²SCAN+rVV10", "starting_structure": "a measured one from the Crystallography Open Database"}, "ground_state": {"method": "r²SCAN+rVV10", "program": "dft", "energy_above_hull_meV_per_atom": 121, "magnetic_order": "ferromagnetic", "kind_of_order_is_decided_in_this_method": false}, "notes_on_the_results": {"notes": ["Electrons, whose edge lies at the zone-boundary point k = (0.5, 0, 0): 10.2 mₑ along b, 15.5 at 4° from a and 200 at 4° from the normal to the ab plane, with a harmonic mean of 18.0. Within the layers the mass runs from 10.2 mₑ along b to 110 along c, with a harmonic mean of 18.7, or 17.0 with the heavier counted as 50. Their density-of-states mass, that of one band with both spins which would hold as many carriers as all their valleys do, is 10.2 mₑ. At the edge's own wavevector, the next band of its spin lies 0.01 eV higher. Among the states within 0.1 eV of the edge, that vertical distance falls to zero. The other spin's edge lies about 1.51 eV higher.", "Holes, whose edge lies at the zone-boundary point k = (0.5, 0, 0): 24.1 mₑ along b, 35.0 at 6° from a and 120 at 6° from the normal to the ab plane, with a harmonic mean of 38.4. Within the layers the mass runs from 24.1 mₑ along b to 85 along c, with a harmonic mean of 37.6, or 32.5 with the heavier counted as 50. Their density-of-states mass, that of one band with both spins which would hold as many carriers as all their valleys do, is 17.4 mₑ. At the edge's own wavevector, the next band of its spin lies 0.03 eV lower. Among the states within 0.1 eV of the edge, that vertical distance falls to zero. The other spin's edge lies about 0.09 eV lower.", "The gap of these bands, 1.75 eV, is well under HSE06's, 3.93, but HSE06 can overstate the gaps of such compounds, so either may be the nearer.", "The remaining notes are on the crystal's structure and ground state.", "The magnetic order is undecided, since the lowest states are too close to rank with confidence."], "on_the_method": {"known_error": "We have no test on magnets or on bands as narrow as its electrons' and holes', whose masses depend strongly on the functional, and whose real carriers often hop as small polarons."}}, "run_times": {"this_property": ["r²SCAN+rVV10 single point with band energies, 8 runs (72 atoms, 60 k-points, spin-polarised): from 32 s (bands at 2 k-points) to 2.5 min (bands at 160 k-points) on 16 vCPUs (AMD EPYC), summing to 13 min.", "BoltzTraP2, band interpolation and Boltzmann transport (72 atoms, 12 bands, 202 irreducible k-points): 4 s on 4 vCPUs (AMD EPYC).", "Together these used 3.5 vCPU-hours."]}}